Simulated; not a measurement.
{"material": "amorphous SiO₂/largely crystalline HfO₂ with an oxide layer of 75% Dy and 25% Gd", "family": "dipole layers between amorphous silica and largely crystalline hafnia", "design": {"dopant": "Gd", "codopant": "Dy", "share": 75}, "added_cations_1e14_per_cm2": {"Dy": 5.44, "Gd": 1.81}, "method": "Learned potentials made this structure. NEP89 quenched the two films, and PET-MAD relaxed them, and then, with every mass set to 25 u, melted the middle of the stack at 5000 K, held it at 3200 K for 4.5 ps, cooled it to 1400 K in 9 ps and then to 100 K, and relaxed it. r²SCAN in VASP at 420 eV (PAW, Γ point, dipole correction) then relaxed it for up to 12 steps, towards 0.12 eV/Å. Atoms tagged 0 stayed where the potentials put them, and those tagged 2 moved as one body. A threshold shift is the vacuum step of a blank, which is the same stack with a layer of HfO₂, less this stack's. The learned potential is poor for open 4f shells, so it melted Y in place of Dy, and only the DFT relaxation tells the two apart. There Dy is trivalent, with its 4f electrons held in the core, so their levels are left out of the gap. The learned potential is poor for open 4f shells, so it melted Y in place of Gd, and only the DFT relaxation tells the two apart. There Gd is trivalent, with its 4f electrons held in the core, so their levels are left out of the gap. Our DFT code has no PAW file of Eu, Gd or Yb with 4f in the core, so VASP calculated these cells. The undoped ones are our DFT code's.", "check_against_measurements": "This method missed its check: for six elements, differences between mean shifts were 0.32 V off, where 0.25 was allowed and predicting no change gives 0.44. That supports a large change's direction, and not its size. The other quantities are unchecked. Measured with Dy alone, in other stacks: about −0.25 V from a 1 nm cap, of which an unknown share reached the interface (Van Elshocht et al., Journal of Vacuum Science and Technology B 27, 209, 2009). Measured with Gd alone, in other stacks: about −0.35 V from a cap of unknown dose, though +0.11 V without the gate's silicon overlayer (Caraveo-Frescas et al., Applied Physics Letters, 2012).", "limits": "There is no silicon channel, gate metal or fixed charge, and the layer was put at the interface by hand. The potentials have no explicit long-range electrostatics. PET-MAD's energies favour large dipoles more than r²SCAN's do, so it probably exaggerates differences between layers. The slab's free faces can set its gap. The melt's height is fixed by an assumed volume for each oxide, which the added thickness mostly repeats.", "note": "This is one small glass. Its step scatters from glass to glass by 0.6 to 1.2 V, depending on the layer, so only the mean of many is a prediction. A state's shares are of its weight inside VASP's PAW spheres, and another division would give other shares.", "caution": "Some of these results are doubtful; see the notes after them.", "zero_of_the_shifts": "The blank only adds HfO₂ to HfO₂, which should shift nothing, yet its vacuum step lies 0.26 ± 0.05 V from that of the stack with no layer, for an unknown cause. So the zero of these shifts is unsure by about that much, and those from the blank were mostly more negative than the measured ones.", "threshold_shift_of_all_cells_V": {"mean": -0.451, "standard_error": 0.075, "cells": 128, "mean_from_the_stack_with_no_layer": -0.186}, "r2SCAN": {"vacuum_step_hafnia_less_silica_eV": -1.113, "slab_gap_eV": 4.396, "highest_filled_state_shares": {"O": 0.92, "Si": 0.0, "Hf": 0.05, "Dy": 0.03, "Gd": 0.01}, "lowest_empty_state_shares": {"O": 0.15, "Si": 0.0, "Hf": 0.85, "Dy": 0.0, "Gd": 0.0}, "threshold_shift_V": 0.163, "largest_force_left_eV_per_angstrom": 0.084, "dopants": {"Dy": {"effective_coordination_number": 4.9, "oxygen_bond_angstrom": 2.229, "share_of_its_oxygens_on_Si": 0.58, "share_of_its_oxygens_on_Hf": 0.38}, "Gd": {"effective_coordination_number": 5.77, "oxygen_bond_angstrom": 2.309, "share_of_its_oxygens_on_Si": 0.33, "share_of_its_oxygens_on_Hf": 0.67}}, "Si_O_Si_bridges": 40, "oxygens_on_one_Si": 16, "O_O_bonds": 0}, "structure_from_the_learned_potentials": {"cell_angstrom": [10.5, 10.5, 29.0], "elements": "O O O O Si O O Si O O O Si O O Si O O Si O O O O O O O O O O Si O Si O Si O O Si O Si O O O O Si O Si O O Si O O Si Si Si O O Si O O O O O Si Si O Si Si O Si Si Si O O O O O O O O O O Hf Hf Hf Hf Hf O Hf O O Hf Hf O O O O O O O O Hf O O O Hf Hf O Hf O O Hf Hf O Hf O O Hf O O O O O O Hf O O Hf Hf Hf O O Hf Hf Hf O Hf O O O O O O O O O O Dy O O Gd O Dy Dy Dy Gd Dy O O O O Dy O O O O", "tags": "01000010101100001000110010110110011101110110101010101000111111100011011021212121222121112212122222112212122111122221211112211211211122221111122111111111111111111111", "positions_angstrom": [[1.927, 1.31, 7.602], [7.208, 8.646, 14.89], [3.949, 4.829, 5.83], [0.362, 1.265, 5.481], [1.901, 1.433, 5.969], [4.692, 8.739, 5.346], [8.922, 5.939, 11.54], [2.369, 4.428, 5.96], [3.196, 7.783, 14.418], [0.579, 6.617, 7.404], [7.623, 5.742, 18.076], [4.485, 7.667, 11.442], [9.398, 4.539, 7.182], [5.057, 4.369, 8.031], [8.849, 8.543, 6.026], [2.846, 0.21, 5.454], [0.612, 4.114, 14.382], [0.757, 1.27, 8.718], [10.086, 7.746, 5.305], [2.122, 8.178, 5.825], [9.244, 0.72, 11.478], [9.727, 6.06, 15.432], [7.41, 8.107, 5.393], [7.438, 3.297, 8.407], [5.552, 2.878, 10.107], [5.612, 6.641, 6.64], [4.995, 8.202, 9.87], [3.884, 8.971, 12.215], [5.364, 5.053, 6.6], [1.66, 9.634, 13.717], [2.495, 5.295, 11.919], [6.166, 9.104, 7.464], [8.04, 3.655, 6.93], [2.667, 3.908, 11.107], [0.086, 5.078, 9.514], [9.634, 8.884, 9.029], [9.86, 1.13, 7.914], [9.596, 4.507, 14.91], [3.719, 1.427, 11.021], [1.236, 2.05, 9.988], [2.357, 2.89, 5.407], [8.22, 9.4, 9.836], [10.275, 6.127, 10.74], [6.804, 4.389, 6.119], [2.342, 2.307, 11.217], [1.598, 4.3, 7.416], [0.758, 0.112, 18.171], [5.981, 8.136, 6.157], [6.524, 0.74, 11.128], [1.528, 5.65, 5.206], [5.209, 1.313, 10.339], [9.491, 1.085, 6.326], [6.188, 4.031, 9.171], [8.904, 10.156, 5.875], [3.611, 9.394, 7.652], [0.962, 7.053, 5.887], [3.42, 6.456, 11.272], [1.006, 5.954, 11.804], [10.037, 7.584, 9.955], [0.379, 9.956, 9.107], [6.623, 5.372, 9.892], [7.922, 10.408, 11.17], [8.176, 9.443, 13.915], [8.875, 8.168, 7.6], [4.966, 9.235, 8.543], [0.256, 5.11, 7.92], [5.76, 6.986, 12.171], [2.206, 4.141, 14.798], [3.306, 9.262, 6.053], [3.24, 9.26, 13.719], [5.092, 0.263, 9.119], [8.444, 2.309, 6.106], [2.51, 6.646, 23.732], [4.3, 3.186, 17.963], [2.506, 1.397, 23.735], [4.305, 5.754, 18.179], [6.008, 9.086, 23.791], [9.473, 0.279, 20.134], [4.255, 1.436, 21.781], [2.566, 5.082, 16.107], [9.509, 5.275, 22.261], [4.259, 2.689, 23.365], [0.76, 7.938, 23.362], [7.793, 1.752, 19.662], [7.757, 7.939, 23.362], [6.018, 8.117, 19.94], [7.741, 6.999, 19.675], [9.703, 8.897, 13.759], [7.758, 1.439, 21.78], [0.759, 2.688, 23.363], [0.789, 1.662, 19.618], [2.509, 9.087, 23.794], [2.049, 8.332, 16.801], [0.76, 4.16, 21.974], [0.754, 1.438, 21.779], [2.509, 3.838, 23.792], [9.507, 6.643, 23.733], [7.756, 6.688, 21.778], [6.025, 5.583, 20.138], [2.547, 9.563, 18.243], [6.007, 6.645, 23.733], [9.509, 3.834, 23.786], [2.44, 8.069, 19.64], [2.511, 0.025, 22.266], [9.469, 9.598, 18.241], [6.008, 1.396, 23.735], [6.008, 5.275, 22.262], [8.226, 4.387, 14.026], [9.48, 5.606, 20.138], [4.313, 7.078, 19.711], [4.175, 1.76, 19.612], [7.758, 9.412, 21.975], [6.008, 0.025, 22.265], [9.509, 9.083, 23.786], [6.009, 3.837, 23.789], [6.055, 9.745, 18.188], [4.256, 6.686, 21.776], [4.465, 8.483, 17.932], [5.956, 0.349, 19.87], [5.94, 2.883, 19.975], [7.577, 8.435, 18.024], [4.258, 4.16, 21.975], [4.258, 7.937, 23.363], [8.05, 0.528, 17.997], [2.526, 5.527, 20.11], [7.759, 2.689, 23.363], [4.327, 1.461, 15.79], [5.957, 4.318, 18.537], [4.258, 9.41, 21.976], [9.751, 8.623, 16.558], [2.476, 4.327, 18.335], [0.758, 6.782, 19.73], [9.51, 0.025, 22.263], [0.762, 9.411, 21.976], [2.509, 5.274, 22.262], [7.758, 4.161, 21.974], [5.777, 2.75, 15.089], [9.516, 2.771, 19.775], [5.972, 0.469, 16.585], [0.847, 5.652, 18.137], [5.926, 6.011, 15.568], [9.509, 1.393, 23.735], [0.758, 6.686, 21.778], [4.012, 10.435, 14.568], [3.776, 0.647, 17.806], [7.914, 7.138, 16.177], [2.546, 2.876, 19.904], [7.472, 3.066, 18.001], [3.932, 6.92, 16.22], [2.565, 0.307, 20.098], [9.553, 4.256, 18.168], [7.385, 7.14, 10.76], [6.14, 4.712, 13.965], [7.646, 1.832, 15.976], [0.065, 0.539, 13.147], [0.959, 3.009, 18.047], [9.292, 3.437, 16.107], [1.587, 1.894, 12.54], [7.606, 9.287, 12.343], [0.706, 7.94, 15.071], [9.65, 8.053, 19.527], [2.932, 4.915, 13.482], [8.466, 0.526, 14.355], [2.85, 2.701, 15.147]]}, "structure_after_r2SCAN": {"cell_angstrom": [10.5, 10.5, 29.0], "elements": "O O O O Si O O Si O O O Si O O Si O O Si O O O O O O O O O O Si O Si O Si O O Si O Si O O O O Si O Si O O Si O O Si Si Si O O Si O O O O O Si Si O Si Si O Si Si Si O O O O O O O O O O Hf Hf Hf Hf Hf O Hf O O Hf Hf O O O O O O O O Hf O O O Hf Hf O Hf O O Hf Hf O Hf O O Hf O O O O O O Hf O O Hf Hf Hf O O Hf Hf Hf O Hf O O O O O O O O O O Dy O O Gd O Dy Dy Dy Gd Dy O O O O Dy O O O O", "tags": "01000010101100001000110010110110011101110110101010101000111111100011011021212121222121112212122222112212122111122221211112211211211122221111122111111111111111111111", "positions_angstrom": [[1.927, 1.31, 7.602], [7.083, 8.769, 14.654], [3.949, 4.829, 5.83], [0.362, 1.265, 5.481], [1.901, 1.433, 5.969], [4.692, 8.739, 5.346], [8.941, 6.027, 11.556], [2.369, 4.428, 5.96], [3.113, 7.788, 13.962], [0.579, 6.617, 7.404], [7.619, 5.869, 17.639], [4.528, 7.652, 11.291], [9.398, 4.539, 7.182], [5.057, 4.369, 8.031], [8.849, 8.543, 6.026], [2.846, 0.21, 5.454], [0.645, 4.272, 13.981], [0.757, 1.27, 8.718], [10.086, 7.746, 5.305], [2.122, 8.178, 5.825], [9.253, 0.762, 11.29], [9.647, 6.06, 15.04], [7.41, 8.107, 5.393], [7.438, 3.297, 8.407], [5.51, 2.917, 10.094], [5.612, 6.641, 6.64], [5.102, 8.14, 9.767], [3.933, 9.033, 11.908], [5.364, 5.053, 6.6], [1.576, 9.617, 13.261], [2.532, 5.348, 11.725], [6.166, 9.104, 7.464], [8.04, 3.655, 6.93], [2.621, 3.958, 10.916], [0.057, 5.116, 9.511], [9.638, 8.924, 8.981], [9.86, 1.13, 7.914], [9.598, 4.507, 14.518], [3.694, 1.481, 11.018], [1.204, 2.061, 9.977], [2.357, 2.89, 5.407], [8.202, 9.478, 9.683], [10.278, 6.19, 10.718], [6.804, 4.389, 6.119], [2.318, 2.37, 11.166], [1.598, 4.3, 7.416], [0.75, 0.23, 17.707], [5.981, 8.136, 6.157], [6.541, 0.84, 11.061], [1.528, 5.65, 5.206], [5.176, 1.35, 10.326], [9.491, 1.085, 6.326], [6.193, 4.043, 9.166], [8.904, 10.156, 5.875], [3.611, 9.394, 7.652], [0.962, 7.053, 5.887], [3.474, 6.458, 11.034], [1.067, 6.075, 11.714], [9.997, 7.636, 9.937], [0.412, 9.962, 9.073], [6.664, 5.372, 9.893], [7.913, 10.473, 11.004], [8.113, 9.491, 13.683], [8.875, 8.168, 7.6], [4.966, 9.235, 8.543], [0.256, 5.11, 7.92], [5.776, 6.957, 12.068], [2.203, 4.213, 14.501], [3.306, 9.262, 6.053], [3.16, 9.303, 13.346], [5.055, 0.251, 9.148], [8.444, 2.309, 6.106], [2.509, 6.806, 23.226], [4.31, 3.34, 17.521], [2.505, 1.557, 23.229], [4.312, 5.897, 17.753], [6.006, 9.246, 23.284], [9.464, 0.418, 19.645], [4.254, 1.596, 21.274], [2.555, 5.204, 15.764], [9.507, 5.435, 21.754], [4.257, 2.849, 22.859], [0.758, 8.098, 22.856], [7.791, 1.892, 19.168], [7.756, 8.099, 22.856], [6.027, 8.272, 19.463], [7.754, 7.145, 19.213], [9.612, 8.888, 13.523], [7.756, 1.599, 21.274], [0.757, 2.848, 22.857], [0.797, 1.793, 19.131], [2.507, 9.246, 23.288], [2.067, 8.485, 16.315], [0.758, 4.32, 21.468], [0.753, 1.597, 21.272], [2.507, 3.998, 23.286], [9.506, 6.803, 23.226], [7.754, 6.848, 21.272], [6.026, 5.747, 19.666], [2.544, 9.705, 17.751], [6.005, 6.805, 23.226], [9.507, 3.994, 23.28], [2.432, 8.207, 19.127], [2.509, 0.185, 21.76], [9.463, 9.725, 17.781], [6.006, 1.556, 23.229], [6.007, 5.435, 21.755], [8.188, 4.242, 13.712], [9.483, 5.759, 19.656], [4.322, 7.252, 19.24], [4.171, 1.91, 19.13], [7.756, 9.572, 21.468], [6.007, 0.185, 21.759], [9.507, 9.243, 23.28], [6.007, 3.997, 23.283], [6.1, 9.881, 17.723], [4.255, 6.846, 21.269], [4.478, 8.654, 17.473], [5.951, 0.5, 19.381], [5.945, 3.031, 19.506], [7.601, 8.558, 17.594], [4.256, 4.319, 21.469], [4.256, 8.097, 22.856], [8.03, 0.644, 17.527], [2.51, 5.681, 19.638], [7.757, 2.849, 22.857], [4.271, 1.542, 15.38], [5.953, 4.462, 18.092], [4.257, 9.57, 21.47], [9.793, 8.627, 16.19], [2.479, 4.472, 17.9], [0.76, 6.941, 19.244], [9.508, 0.184, 21.757], [0.761, 9.571, 21.47], [2.507, 5.434, 21.756], [7.756, 4.321, 21.467], [5.652, 2.855, 14.593], [9.514, 2.892, 19.285], [5.928, 0.629, 16.16], [0.845, 5.794, 17.675], [5.974, 6.023, 15.164], [9.507, 1.552, 23.229], [0.756, 6.846, 21.272], [3.883, 10.475, 14.227], [3.704, 0.828, 17.327], [7.908, 7.19, 15.796], [2.557, 3.015, 19.445], [7.468, 3.222, 17.537], [4.004, 7.046, 15.78], [2.569, 0.45, 19.614], [9.57, 4.388, 17.719], [7.433, 7.198, 10.665], [6.116, 4.774, 13.512], [7.584, 2.053, 15.489], [0.034, 0.603, 12.971], [0.974, 3.151, 17.617], [9.434, 3.42, 15.716], [1.557, 2.021, 12.502], [7.558, 9.298, 12.11], [0.682, 7.89, 14.68], [9.657, 8.201, 19.078], [3.059, 4.934, 13.241], [8.439, 0.572, 14.05], [2.747, 2.764, 14.921]]}, "notes_on_the_results": {"known_limit": "Where our DFT code holds a lanthanide's 4f shell in the core, it uses pslibrary's PAW files with an added f projector. That projector was set by agreement with VASP, so a repeat in VASP isn't wholly independent. "}, "run_times": ["melt and quench of 2 cells with the learned potential PET-MAD, 64 runs (164 atoms): 3,601 to 6,739 s each on 4 vCPUs (AMD EPYC).", "r²SCAN relaxation in VASP, 128 runs (164 atoms): 1,107 to 6,938 s each on 16 vCPUs (AMD EPYC, Intel Xeon).", "HSE06 single point in VASP, 4 runs (164 atoms): 1,391 to 2,169 s each on 16 vCPUs (AMD EPYC, Intel Xeon)."]}